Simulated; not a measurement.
{"formula": "Cr2Mn3Ga", "space_group": "P4/mmm", "property": "orbital make-up of the electronic states", "method": {"name": "r²SCAN, with Löwdin's projections of the states", "program": "our DFT code", "known_error": "In our tests on 61 crystals, our DFT code and VASP agreed within 0.05 eV on a centre and 1 point on a share nine times in ten, but another choice of orbitals often changes a share by 10 to 60% of itself, and typically moves a centre by 0.1 eV, or by 0.3 for an early metal's d and 0.7 for a metal's p."}, "notes": ["Our DFT code projects the states on free atoms' orbitals, made orthogonal by Löwdin's method, and our own script averages over energy, so counts and shares are approximate.", "A shell's centre is the mean energy of the middle 80% of its filled states, over all its element's atoms, and its marks are the means around their 10% and 90% points. Its count includes its share of the bonds, so a formally empty shell has one too.", "Energies are from the Fermi level, and states are counted down to −12 eV, or −17 for Cr 3d, Ga 4s and Ga 4p. A shell may have gaps between its marks, so its centre is a mean and needn't be a level. Weight in a distant band can pull a mark far out, and the centre too.", "Densities of states are of both spins, and are converged to about 5%, except beside narrow peaks and in dips. Those at the Fermi level are averaged over about 0.1 eV, so beside a steep edge they take in its tail.", "The rest of the states lies in shells that aren't named, such as most elements' outer s, or in no orbital, as between the atoms. Most metals' empty p shells aren't projected on, so their neighbours' counts and shares take in part of that weight.", "The remaining notes are on the crystal's structure and ground state.", "r²SCAN puts the magnetic metals Cr, Fe and Co too low in energy beside many of their compounds, so one that has been made can seem unstable, most of all where that element is among its competing phases.", "r²SCAN can give a metal moments that are too large, or that the real one lacks, and can choose the wrong order.", "r²SCAN's large moments on Cr or Mn made several metals' volumes over 5% too large in our tests."], "structure": {"cell": {"a": 3.097, "c": 8.985}, "sites": [["Cr", "2g", 0, 0, 0.1686], ["Mn", "1c", 0.5, 0.5, 0], ["Mn", "2h", 0.5, 0.5, 0.3296], ["Ga", "1b", 0, 0, 0.5]], "relaxed_in": "r²SCAN", "starting_structure": "a calculated one from the Alexandria database"}, "values": {"filled_shells": {"Cr 3d": {"electrons_per_atom": 5.1, "centre_eV": -2.7, "lower_mark_eV": -4.2, "upper_mark_eV": -1.0}, "Mn 3d": {"electrons_per_atom": 5.6, "centre_eV": -3.55, "lower_mark_eV": -4.8, "upper_mark_eV": -1.8}, "Ga 4s": {"electrons_per_atom": 1.3, "centre_eV": -7.32, "lower_mark_eV": -10.0, "upper_mark_eV": -2.3}, "Ga 4p": {"electrons_per_atom": 2.8, "centre_eV": -3.83, "lower_mark_eV": -7.7, "upper_mark_eV": -1.0}}, "states_at_the_fermi_level_per_eV_per_atom": 0.63, "mean_states_per_eV_per_atom_in_ranges_from_the_fermi_level": {"−1.5 to 0 eV": 0.43, "−0.3 to 0 eV": 0.51, "0 to 0.3 eV": 0.76, "0 to 1.5 eV": 1.25}, "shares_at_the_fermi_level_percent": {"Cr 3d": 49, "Mn 3d": 26, "Ga 4p": 5, "Ga 4s": 3, "the rest": 16}, "states_at_the_fermi_level_per_eV_per_atom_of_its_element": {"Cr 3d": 0.93, "Mn 3d": 0.33, "Ga 4s": 0.11, "Ga 4p": 0.21}}, "ground_state": {"method": "r²SCAN", "program": "our DFT code", "energy_above_hull_meV_per_atom": 57, "magnetic_order": "ferrimagnetic"}, "notes_on_the_results": {"notes": ["Within 1.5 eV of the Fermi level the density of states, per eV and atom and averaged over about 0.1 eV, is highest (1.64) at +1.15 eV. Within 1.5 eV of the Fermi level it is lowest (0.31) at −0.55 eV."]}, "run_times": {"this_property": ["Our DFT code, r²SCAN single point with density of states (6 atoms, 484 k-points, 3,528-point k-mesh for the density of states, spin-polarised): 27 s on 16 vCPUs (AMD EPYC)."]}}